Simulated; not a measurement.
{"film": "Mo", "face": "Mo(110)", "precursor": "MoOCl4", "co_reactants": ["B2H6"], "about": "A calculated cycle of thermal atomic layer deposition (ALD), in growth on one face of the film itself, so it says nothing of nucleation on another material. Its values are calculated, and use a measurement only where they say so. The precursor and the process may never have been tried, and volatility wasn't calculated. * marks an adsorbed species, (g) a gas and (s) a solid. Formulas show which atoms are joined, and no multiple bonds.", "caveat": "In rev-vdW-DF2's tests of this slab with Cl, CO and an adatom, a finer k-mesh than the energies' moved an energy of adsorption by up to 0.03 eV (1.5%), a wider cell (where the site was the same) by 0.02 eV (0.8%), and more held layers by 0.02 eV (0.9%), where the percentages are of those energies' mean size.", "series": ["Thermal ALD on Mo(110) with B2H6, in which the metal's precursor changes", "Thermal ALD on Mo(110) from MoOCl4, in which the co-reactant changes", "Thermal ALD from MoOCl4 and B2H6, in which the film or its face changes"], "conditions": "MoOCl4 at 10 Pa for 2 s, then B2H6 at 100 Pa for 10 s, each followed by 5 s in vacuum. Single BH3 units are in equilibrium with larger molecules, which are taken to land as such units with no barrier.", "method": {"slab": "The slab was cut from the crystal at rev-vdW-DF2's lattice (a = 3.149 Å), and is 6.7 Å thick, with its lowest 50% of atoms held.", "dft": "Plane-wave PAW DFT in our DFT code. Each adsorbed fragment and each step was calculated alone on a slab about 11 to 14 Å wide. Learned potentials proposed poses and paths, and rev-vdW-DF2 gave the structures and the adsorbates' harmonic vibrations. r²SCAN+rVV10, optB88-vdW and RPBE are single points on those. optB88-vdW is close kin to rev-vdW-DF2, so their agreement shows little. RPBE has no dispersion, and can leave a molecule unbound on those structures, which acts as a false barrier to its landing, so its kinetics means little for bulky precursors.", "network": "The steps were listed by rule: the loss of each ligand, the scissions of small fragments, chosen transfers of H and of ligands, and the ways to volatile products. A step outside that list may be faster. A metal complex or silane that any of our cycles doses is taken only in the pose in which it lands, even where a step makes it on the face. Some have a form that is lower by 0.2 to about 2 eV, so such a step can be far too slow.", "rates": "Harmonic transition-state theory, on the adsorbates' own modes less a saddle's lowest, with those under 50 cm⁻¹ raised to that, and ideal gases with their full entropy. There's no tunnelling, and equivalent paths count once. Diffusion and a molecule's landing in its adsorbed state are assumed to have no barrier. An atom joins or leaves a solid, with no barrier, as a bare adatom. On a flat face a lone one usually lies well above the solid, so the last ligand may leave more easily at a real step or island. A metal atom can also do so with one of the face's O, as at a kink, and in a further run with one halogen. Either can give etching, which may or may not be real. Where DFT's layers of a compound film's own elements, or of Al or Zn, gather into islands, atoms also pass straight between those and the solids, which can speed etching as well as growth, though a step's values are a lone adatom's. Other atoms first have to leave theirs.", "simulation": "Our own mean-field rate equations, with 15 sites a nm² and nothing fitted to measurements, ran from the clean face for up to 100 cycles. Residues can go on building up for thousands, so even a growth that isn't marked as still changing may later fall, or stop. By-products never return, one with a metal, Si or B but no C or H leaves no faster than its vapour pressure in that functional allows (where it isn't also a reactant, and the calculated solids and 100 Pa of O2 can make it up; RPBE's is often many powers of ten above the others', and can give false etching), and the face keeps its structure. In a cycle, residues stay on top and block the face, and a solid that their chemical potentials favour is only noted. The precursor was also run by itself, on the steps that all its cycles on this face share, and once more with its metal's carbides, nitrides, oxides and phosphides free to grow and one atomic layer of the film within reach. Any carbon of its own can also become graphite, with no barrier, in a third such run, and in no other. In those three its own O, and its N except on a nitride, are crowded as its other fragments are. No other solid has a surface of its own, so the model can miss the growth of an oxide that ends a real window. The cycles ended sooner only where they repeated exactly, or were very slow to integrate. Any others are marked as still changing if their deposit varied by over 5% plus 0.005 atoms a nm² in the last 30, unless they swing. A swing's mean can depend on the time steps. Si or B that nothing takes up stays adsorbed, so its dose limits itself by assumption. Bare foreign adatoms that are under 1e-20 a site name no solid, unless the face also holds islands of them, or bare carbon chains.", "crowding": "A fragment's binding weakens as in DFT's layers of it, or of one with the same two or more atoms other than H, and steeply beyond the densest, which a small cell can make too sharp for a large ligand. Any other, and NH3, is raised by the layer's spreading pressure times its van der Waals footprint, and if it's volatile by at most its binding. Any attraction in DFT's layers is left out, unless single atoms gather into islands. A gas with a calculated vapour pressure counts as volatile above 1e-4 Pa, a sharp switch that can itself start or stop the growth. Only this cycle's own layers lend their curves, so another cycle on this face may crowd the same fragment differently. A molecule that may lie on top of the layer takes almost no room, so one that evaporates slowly can pile up past a layer. A metal complex's saddle is raised as its reactants are, and any other by the mean of its two sides. There are no hydrogen bonds between unlike species, so NH3 and H2O are hindered too much. In 5678 of our rev-vdW-DF2 calculations of a fragment or a saddle in a layer of another, made after this rule was chosen, the mean rise was 0.52 eV, and 0.80 eV by this rule, whose mean error was 0.50 eV (77% of the rises' mean size). 40% of those layers were of O, CO, Cl or F, and 75% on pure metals. A full layer can jam, since a step's products need their whole size in it, which can give a false lack of growth. Growth can be very sensitive to those sizes: making one residue 7% smaller cut one cycle's a hundredfold, and giving fragments that differ only in H their own sizes, in place of one, moved some onsets by over 200 K, in several functionals alike. The model also assumes that H crowds only H, that bare metal atoms crowd only each other, that a co-reactant's own O, N, halogen, Si, B, Al or Zn species crowd only each other (but for O beside a halide or oxide precursor), and that all the rest crowd each other. In DFT's layers those groups do crowd each other. The assumption stands in for a real layer's defects and for reactions on top of it, so the groups' amounts can add up to more than a real face holds. One further run has a single group. B with one or two H or halogens and no layer of its own is assumed to be crowded as B is, since by its footprint a full layer of B could never leave."}, "checks_against_measurements": ["This model missed our pass mark against published processes (70% of each outcome right, and temperatures within 50 K, better than guessing their median and 75% in order). So did an earlier version, whose cases guided its changes. It ran at its own doses, on flat faces, and is fitted to no case, but wasn't built blind to any. Growth counted, self-limited or not, at any temperature that the paper tried, unless one foreign solid stayed favoured. The figures are rev-vdW-DF2's. Its new cases are too few for a pass. Of 6 processes that grew the metal, it grew it in 3, but all of those are just old cases with one more dose. In 6 that grew an oxide or a nitride, it grew no metal, but nothing else either. For 7 precursors, its temperatures of decomposition were a mean 219 K from the published ones (42% of the absolute temperature; +162 K with its sign), or 120 K (23%; +40 K) if their carbon can become graphite, against 85 K for guessing their median. Many of the published ones are only upper bounds, and one is disputed. On the old cases, which are no test of the changes, it grew the metal in 19 of the 24 that did (RPBE in 4, and rev-vdW-DF2 in 2 if every adsorbate crowds every other), and wrongly in 3 of the 11 that didn't. It was off by 78 K (16%; +58 K) in 18 lowest reported temperatures of growth, against 47 K for guessing, and by 267 K (50%; +255 K) in 8 of decomposition, or 126 K (24%; +37 K) with graphite, against 86 K. Temperatures outside 50 to 650 °C count as those ends, and without graphite 9 of the 15 precursors didn't decompose below 650 °C. Most of the processes that grew the metal burn the ligands of Ru, Rh or Ir, and none confirms the model's growth from a chloride, or of a silicide or an aluminide.", "Against the tabulated enthalpies of 26 whole reactions of 12 precursors (halides, carbonyls and RuO₄), for each molecule of precursor, the mean absolute error was 1.57 eV (47% of the mean size) in rev-vdW-DF2, 1.59 (47%) in r²SCAN+rVV10, 1.94 (57%) in optB88-vdW and 1.76 (52%) in RPBE. Every one was too far uphill in every method, so the methods' spread doesn't show this error. VASP repeated three of them in all but RPBE, and was a further 0.05 to 0.36 eV uphill (2% to 13% of the error). In rev-vdW-DF2, 93 differences between them of over 0.3 eV (5.1 on average) were 15% off, and 95% had the right sign. So rev-vdW-DF2 missed our pass mark (0.5 eV and 15%). For 3 that burn two precursors' ligands, the mean absolute error was 5.53 eV (8.9% of the mean size) in rev-vdW-DF2, 4.46 (7.1%) in r²SCAN+rVV10, 5.67 (9.1%) in optB88-vdW and 4.88 (7.8%) in RPBE. So rev-vdW-DF2 missed our pass mark (the same).", "Against 15 barriers of small molecules on Ru, Rh, Ir and NiAl, derived from measurements (three are those of functionals that match molecular beams, one of them RPBE), the mean absolute error was 0.41 eV (46% of the mean size) in rev-vdW-DF2, 0.50 (55%) in r²SCAN+rVV10, 0.35 (39%) in optB88-vdW and 0.16 (18%) in RPBE. On average rev-vdW-DF2 put the 7 from the gas 0.56 eV (77%) too low, the 5 splittings on the surface 0.29 eV (31%) too low and the 3 recombinations 0.28 eV (22%) too high. In rev-vdW-DF2, 29 differences between them of over 0.2 eV (0.87 on average) were 58% off, and 86% had the right sign. So rev-vdW-DF2 missed our pass mark (0.2 eV and 25%, with differences under 50% off and 85% right in sign). RPBE met it. Trends between faces are barely tested. No measured case had a halogen, a precursor or a large ligand, or was on Mo or a silicide.", "Against 9 binding energies of H, O and small molecules on Ru, Rh and Ir, derived from measurements, the mean absolute error was 0.33 eV (29% of the mean size) in rev-vdW-DF2, 0.49 (43%) in r²SCAN+rVV10, 0.33 (29%) in optB88-vdW and 0.29 (25%) in RPBE. In rev-vdW-DF2, all of them were too strong. RPBE's error is mostly that of NH₃ and two alkanes, which it binds too weakly or not at all. In rev-vdW-DF2, 7 differences between them of over 0.2 eV (0.61 on average) were 25% off, and 100% had the right sign. So rev-vdW-DF2 missed our pass mark (0.2 eV and 25%, with differences under 50% off and 85% right in sign). Trends between faces are barely tested. No measured case had a halogen, a precursor or a large ligand, or was on Mo or a compound."], "this_network": {"fragments": 39, "steps": {"with a saddle": 48, "with no saddle on their lowest proposed path": 3, "with an estimated top": 3, "dropped, since a fragment of theirs falls apart by itself": 3, "left out for want of a value": 2}, "layers": 6, "left_out": ["MoCl* + H* → Mo* + HCl*", "BH3* + Cl* → BH2* + HCl*"]}, "how_steps_are_given": "Each functional's list is the reaction energy and the barrier (electronic, in eV), and log10 of the rate constant per second at 200, 300 and 400 °C. All are for the bare face, and count from reactants that lie apart, so crowding changes them. A rate is the constant times each reactant's coverage, and a landing's is for one site at its dose's pressure. The bonds and the prefactor are rev-vdW-DF2's, and the prefactor goes with the electronic barrier at 300 °C. The lists of fastest steps rank only scissions, chosen transfers and desorption, and not additions or most other reverse steps, which may be faster.", "cycle": {"simulation": "rev-vdW-DF2's at 400 °C", "outcome": "no growth of Mo, with solid B favoured", "route": "A closed route for one unit of film, which doesn't run at any useful rate. It's pieced together from the commonest steps in any of that simulation's cycles, with a preference for taking up a co-reactant and for ordinary by-products.", "net": {"reaction": "MoOCl4(g) + 5 BH3(g) → Mo(s) + 4 BH2Cl(g) + BH2OH(g) + 2 H2(g)", "electronic energy, and free energy at 200, 300 and 400 °C with each gas at 1 bar, in eV": {"rev-vdW-DF2": [-4.46, -5.07, -5.21, -5.34], "r²SCAN+rVV10": [-4.5, -5.11, -5.24, -5.38], "optB88-vdW": [-4.12, -4.73, -4.87, -5.0], "RPBE": [-4.15, -4.77, -4.9, -5.04]}, "agreement": "The functionals agree on the sign at 300 °C, where they differ by up to 0.37 eV, or 7% of its mean size.", "by_other_methods": {"about": "Enthalpy at 298 K, partly from measurement. The gases and the solid's free atoms are in each method, in Gaussians, with rev-vdW-DF2's vibrations. The atoms condense by their elements' measured enthalpies of sublimation (CRC Handbook, 2000), and a compound forms from its elements in rev-vdW-DF2. It has no spin–orbit coupling, whose lowering of a heavy atom would put deposition further downhill. No rate or simulation uses it. Against the tabulated enthalpies of 12 reductions of gaseous halides and oxides by H₂, the mean absolute error was 0.46 eV (20% of the mean size) in ωB97M-V, 0.55 (23%) in ωB97M(2) and 0.35 (15%) in CCSD(T). So ωB97M-V missed our pass mark (0.5 eV and 15%). On the 26 reactions by which the slabs' methods were checked, the mean absolute error was 0.72 eV (21% of the mean size) in ωB97M-V, 0.85 (25%) in ωB97M(2) and 0.32 (9.4%) in CCSD(T). On the 3 that burn ligands, the mean absolute error was 1.68 eV (2.7% of the mean size) in ωB97M-V, 1.68 (2.7%) in ωB97M(2) and 0.32 (2.1%) in CCSD(T) (on the 1 that gave a value). No scored case had Rh or Ir.", "enthalpy_at_25_°C_eV": {"CCSD(T)": -5.79, "ωB97M-V": -6.19, "ωB97M(2)": -5.33}}}, "doses": [{"dose": "MoOCl4", "sum": "MoOCl4(g) + 4 B* → Mo(s) + 4 BCl* + O*", "steps": [{"step": "MoOCl4(g) → MoOCl4*", "rev-vdW-DF2": [-6.07, 0.0, 3.7, 3.7, 3.6], "r²SCAN+rVV10": [-6.79, 0.0, 3.7, 3.7, 3.6], "optB88-vdW": [-5.98, 0.0, 3.7, 3.7, 3.6], "RPBE": [-3.88, 0.0, 3.7, 3.7, 3.6]}, {"step": "MoOCl4* → MoCl4* + O*", "note": "In DFT further bonds parted beyond its top.", "rev-vdW-DF2": [-1.16, 0.16, 10.8, 11.0, 11.2], "r²SCAN+rVV10": [-1.18, 0.18, 10.5, 10.8, 11.0], "optB88-vdW": [-1.22, 0.12, 11.1, 11.4, 11.5], "RPBE": [-1.12, 0.12, 11.1, 11.3, 11.5], "bonds_at_the_saddle": "Mo–O 2.56 Å", "log10_prefactor": 12.4}, {"step": "MoCl4* → MoCl2* + 2 Cl*, with no saddle by assumption", "note": "Many starts of MoCl4* fell apart as they relaxed on the learned potential PET-MAD, so the simulation lets it split and rejoin with no saddle, beside any path that has one. DFT didn't test that.", "reaction_energy_eV": {"rev-vdW-DF2": -0.99, "r²SCAN+rVV10": -0.95, "optB88-vdW": -0.99, "RPBE": -1.17}}, {"step": "MoCl2* → MoCl* + Cl*", "rev-vdW-DF2": [0.04, 0.38, 8.8, 9.5, 10.0], "r²SCAN+rVV10": [-0.01, 0.35, 9.1, 9.8, 10.2], "optB88-vdW": [0.06, 0.4, 8.6, 9.3, 9.9], "RPBE": [0.11, 0.49, 7.7, 8.6, 9.2], "bonds_at_the_saddle": "Mo–Cl 2.88 Å", "log10_prefactor": 12.8}, {"step": "MoCl* → Mo* + Cl*", "rev-vdW-DF2": [-0.3, 0.09, 11.7, 11.9, 12.0], "r²SCAN+rVV10": [-0.32, 0.08, 11.8, 12.0, 12.1], "optB88-vdW": [-0.28, 0.09, 11.7, 11.9, 12.0], "RPBE": [-0.19, 0.14, 11.2, 11.5, 11.6], "bonds_at_the_saddle": "Mo–Cl 2.72 Å", "log10_prefactor": 12.7}, {"step": "Cl* + B* → BCl*", "times": "4", "rev-vdW-DF2": [0.71, 1.08, 1.5, 3.5, 4.9], "r²SCAN+rVV10": [0.87, 1.18, 0.4, 2.6, 4.2], "optB88-vdW": [0.68, 1.11, 1.2, 3.3, 4.7], "RPBE": [0.43, 1.07, 1.7, 3.6, 5.0], "bonds_at_the_saddle": "B–Cl 2.20 Å", "log10_prefactor": 13.0}, {"step": "Mo* → Mo(s)", "reaction_energy_eV": {"rev-vdW-DF2": -1.12, "r²SCAN+rVV10": -1.18, "optB88-vdW": -1.03, "RPBE": -0.99}}]}, {"dose": "B2H6", "sum": "5 BH3(g) + 4 BCl* + O* → 4 BH2Cl(g) + BH2OH(g) + 2 H2(g) + 4 B*", "steps": [{"step": "BH3(g) → BH3*", "times": "5", "rev-vdW-DF2": [-2.97, 0.0, 0.8, 2.4, 3.6], "r²SCAN+rVV10": [-3.18, 0.0, 0.1, 1.9, 3.2], "optB88-vdW": [-2.81, 0.0, 1.4, 2.9, 4.0], "RPBE": [-2.44, 0.0, 1.3, 2.9, 4.0]}, {"step": "BH3* → BH2* + H*", "times": "5", "rev-vdW-DF2": [-0.2, 0.4, 10.1, 10.7, 11.2], "r²SCAN+rVV10": [-0.29, 0.36, 10.5, 11.1, 11.5], "optB88-vdW": [-0.17, 0.42, 9.8, 10.5, 11.0], "RPBE": [-0.19, 0.35, 10.6, 11.1, 11.5], "bonds_at_the_saddle": "B–H 1.78 Å", "log10_prefactor": 14.2}, {"step": "BH2* → BH* + H*", "times": "4", "rev-vdW-DF2": [0.1, 0.41, 9.3, 10.0, 10.5], "r²SCAN+rVV10": [0.04, 0.4, 9.4, 10.1, 10.5], "optB88-vdW": [0.12, 0.42, 9.2, 9.9, 10.4], "RPBE": [0.12, 0.38, 9.6, 10.3, 10.7], "bonds_at_the_saddle": "B–H 1.79 Å", "log10_prefactor": 13.6}, {"step": "BH* → B* + H*", "times": "4", "rev-vdW-DF2": [-0.02, 0.42, 8.9, 9.6, 10.1], "r²SCAN+rVV10": [-0.08, 0.39, 9.2, 9.9, 10.3], "optB88-vdW": [0.0, 0.47, 8.4, 9.2, 9.7], "RPBE": [0.01, 0.44, 8.7, 9.4, 9.9], "bonds_at_the_saddle": "B–H 1.79 Å", "log10_prefactor": 13.3}, {"step": "BCl* + H* → BHCl*", "times": "4", "rev-vdW-DF2": [0.12, 0.35, 9.3, 9.9, 10.4], "r²SCAN+rVV10": [0.15, 0.37, 9.1, 9.8, 10.2], "optB88-vdW": [0.13, 0.38, 9.0, 9.7, 10.2], "RPBE": [0.21, 0.35, 9.3, 9.9, 10.4], "bonds_at_the_saddle": "B–H 1.70 Å", "log10_prefactor": 13.0}, {"step": "BHCl* + H* → BH2Cl*", "times": "4", "rev-vdW-DF2": [0.01, 0.52, 7.5, 8.5, 9.1], "r²SCAN+rVV10": [0.08, 0.57, 6.9, 8.0, 8.7], "optB88-vdW": [-0.02, 0.51, 7.6, 8.5, 9.2], "RPBE": [0.05, 0.41, 8.6, 9.4, 9.9], "bonds_at_the_saddle": "B–H 1.73 Å", "log10_prefactor": 13.0}, {"step": "BH2Cl* → BH2Cl(g)", "times": "4", "rev-vdW-DF2": [2.73, 2.73, -11.4, -6.4, -3.0], "r²SCAN+rVV10": [2.97, 2.97, -13.9, -8.5, -4.7], "optB88-vdW": [2.6, 2.6, -10.0, -5.3, -2.0], "RPBE": [1.98, 1.98, -3.4, 0.2, 2.7], "log10_prefactor": 17.6}, {"step": "H* + O* → OH*", "rev-vdW-DF2": [1.12, 1.76, -4.9, -1.6, 0.7], "r²SCAN+rVV10": [1.17, 1.86, -5.9, -2.5, 0.0], "optB88-vdW": [1.12, 1.82, -5.4, -2.1, 0.3], "RPBE": [1.11, 1.74, -4.6, -1.4, 0.8], "bonds_at_the_saddle": "O–H 1.16 Å", "log10_prefactor": 13.9}, {"step": "BH2* + OH* → BH2OH*", "rev-vdW-DF2": [0.26, 0.98, 2.0, 3.9, 5.2], "r²SCAN+rVV10": [0.38, 1.11, 0.6, 2.7, 4.2], "optB88-vdW": [0.27, 0.95, 2.4, 4.2, 5.5], "RPBE": [0.16, 0.92, 2.6, 4.4, 5.6], "bonds_at_the_saddle": "B–O 2.12 Å", "log10_prefactor": 12.5}, {"step": "BH2OH* → BH2OH(g)", "rev-vdW-DF2": [2.17, 2.17, -5.3, -1.3, 1.5], "r²SCAN+rVV10": [2.42, 2.42, -7.9, -3.5, -0.4], "optB88-vdW": [2.05, 2.05, -3.9, -0.2, 2.4], "RPBE": [1.47, 1.47, 2.2, 4.9, 6.7], "log10_prefactor": 17.8}, {"step": "2 H* → H2*, with no saddle by assumption", "times": "2", "note": "Many starts of H2* fell apart as they relaxed on the learned potential PET-MAD, so the simulation lets it split and rejoin with no saddle, beside any path that has one. DFT didn't test that.", "reaction_energy_eV": {"rev-vdW-DF2": 1.01, "r²SCAN+rVV10": 1.13, "optB88-vdW": 0.99, "RPBE": 0.95}}, {"step": "H2* → H2(g)", "times": "2", "rev-vdW-DF2": [0.4, 0.4, 10.5, 11.1, 11.6], "r²SCAN+rVV10": [0.49, 0.49, 9.5, 10.3, 10.9], "optB88-vdW": [0.35, 0.35, 11.0, 11.6, 11.9], "RPBE": [0.21, 0.21, 12.6, 12.8, 13.0], "log10_prefactor": 14.7}]}]}, "competing_reactions": {"fastest_steps_of_each_reactant_and_ligand": {"MoOCl4*": [{"step": "MoOCl4* → MoOCl2* + 2 Cl*, with no saddle by assumption", "note": "Many starts of MoOCl4* fell apart as they relaxed on the learned potential PET-MAD, so the simulation lets it split and rejoin with no saddle, beside any path that has one. DFT didn't test that.", "reaction_energy_eV": {"rev-vdW-DF2": -1.42, "r²SCAN+rVV10": -1.4, "optB88-vdW": -1.46, "RPBE": -1.45}}, {"step": "MoOCl4* → MoOCl3* + Cl*", "rev-vdW-DF2": [-1.06, 0.0, 12.2, 12.2, 12.2], "r²SCAN+rVV10": [-1.11, 0.0, 12.3, 12.3, 12.3], "optB88-vdW": [-1.06, 0.0, 12.3, 12.3, 12.3], "RPBE": [-0.89, 0.0, 12.3, 12.3, 12.3], "bonds_at_the_saddle": "Mo–Cl 2.58 Å", "log10_prefactor": 12.3}, {"step": "MoOCl4* → MoCl4* + O*", "values": "as above"}, {"step": "MoOCl4* → MoOCl4(g)", "rev-vdW-DF2": [6.07, 6.07, -46.6, -35.5, -27.7], "r²SCAN+rVV10": [6.79, 6.79, -54.3, -41.8, -33.1], "optB88-vdW": [5.98, 5.98, -45.6, -34.7, -27.0], "RPBE": [3.88, 3.88, -23.3, -16.2, -11.3], "log10_prefactor": 17.9}], "BH3*": [{"step": "BH3* → BH2* + H*", "values": "as above"}, {"step": "BH3* → BH3(g)", "rev-vdW-DF2": [2.97, 2.97, -14.5, -9.0, -5.2], "r²SCAN+rVV10": [3.18, 3.18, -16.7, -10.9, -6.8], "optB88-vdW": [2.81, 2.81, -12.8, -7.6, -4.0], "RPBE": [2.44, 2.44, -8.8, -4.4, -1.3], "log10_prefactor": 17.1}]}, "the_precursor_alone": {"about": "One dose and purge of the precursor on the clean face at 400 °C, in rev-vdW-DF2's simulation.", "gases_given_off_less_taken_up_per_nm2": {"MoOCl4(g)": -16, "MoCl4(g)": 13, "Cl2(g)": 4.3, "MoOCl3(g)": 1.4, "MoO2Cl2(g)": 0.037}, "left_on_each_nm2": {"O*": 14}, "doubt": "For its gases to leave at 400 °C, the model's crowding has to weaken their binding: MoCl4's by at least 3.1 eV, Cl2's by at least 3.7 eV and MoOCl3's by at least 2.6 eV. On a real face they may stay, or react in another way.", "one_of_its_routes": "MoOCl4(g) → MoCl4(g) + O*", "steps": [{"step": "MoOCl4(g) → MoOCl4*", "values": "as above"}, {"step": "MoOCl4* → MoCl4* + O*", "values": "as above"}, {"step": "MoCl4* → MoCl4(g)", "rev-vdW-DF2": [5.74, 5.74, -42.1, -31.6, -24.3], "r²SCAN+rVV10": [5.91, 5.91, -43.9, -33.1, -25.5], "optB88-vdW": [5.64, 5.64, -41.0, -30.7, -23.5], "RPBE": [3.59, 3.59, -19.2, -12.7, -8.2], "log10_prefactor": 18.9}]}, "by_thermodynamics": {"about": "Each reactant's most favourable overall reaction by itself or with the film, whatever its rate, among the calculated solids and this network's gases, by rev-vdW-DF2's free energy at 300 °C.", "MoOCl4": {"reaction": "3/2 Mo(s) + MoOCl4(g) → 2 MoCl2(s) + 1/2 MoO2(s)", "electronic energy, and free energy at 200, 300 and 400 °C with each gas at 1 bar, in eV": {"rev-vdW-DF2": [-2.94, -1.76, -1.53, -1.3], "r²SCAN+rVV10": [-3.42, -2.24, -2.01, -1.78], "optB88-vdW": [-3.24, -2.06, -1.83, -1.6], "RPBE": [-1.34, -0.16, 0.08, 0.31]}, "agreement": "The functionals disagree on the sign at 300 °C, where they differ by up to 2.09 eV, or 153% of its mean size."}, "B2H6": {"reaction": "2 Mo(s) + B2H6(g) → 2 MoB(s) + 3 H2(g)", "electronic energy, and free energy at 200, 300 and 400 °C with each gas at 1 bar, in eV": {"rev-vdW-DF2": [-2.15, -3.48, -3.68, -3.89], "r²SCAN+rVV10": [-2.09, -3.41, -3.61, -3.82], "optB88-vdW": [-1.77, -3.1, -3.3, -3.51], "RPBE": [-1.76, -3.09, -3.29, -3.5]}, "agreement": "The functionals agree on the sign at 300 °C, where they differ by up to 0.39 eV, or 11% of its mean size."}}, "decomposition_in_the_gas": {"method": "Single points in Gaussian bases in our DFT code, on PBE0-D3(BJ) structures, for the single steps that a search with the learned potential OrbMol-v2 found likeliest. Saddles have transition-state theory's rates, and bonds that break without one a ceiling, from rejoining at every collision. The rates are for 10 Pa of the vapour in 100 Pa of N2, and are forward ones alone, so less is lost where the products rejoin. Surfaces, chains and routes of several steps aren't counted, and can be far faster. Against 5 measured rates of silanes' and aluminium alkyls' eliminations at high pressure, the rates were off by a mean factor of 18.1 in ωB97M-V, 19.8 in PBE0-D3(BJ) and 86.0 in r²SCAN-D4. As free-energy barriers, in ωB97M-V, 8 differences between them of over 0.2 eV (0.68 on average) were 29% off, and 100% had the right sign. So ωB97M-V missed our pass mark (tenfold, with differences under 50% off and 85% right in sign). No transition metal's rate was checked, nor the slowing at low pressure. These rates aren't in the simulation.", "MoOCl4": {"fastest_at_400_°C": "MoOCl4 → MoOCl3 + Cl", "log10 of a ceiling on the calculated channels' forward rate per second at 200, 300 and 400 °C": {"ωB97M-V": [-3.8, -0.9, 1.0], "PBE0-D3(BJ)": [-5.6, -2.3, -0.1], "r²SCAN-D4": [-8.2, -4.3, -1.8], "ωB97M(2)": [-5.7, -2.4, -0.2], "CCSD(T)": [-4.7, -1.6, 0.4]}}, "B2H6": {"fastest_at_400_°C": "BH3 → BH + H2", "doubts": ["These are the rates of the route through single BH3 alone, and neither the vapour's rate nor a ceiling on it: at 300 °C it's mostly oligomers, which may decompose far faster by themselves.", "The splitting of B2H6 isn't counted as decomposition. In ωB97M-V, under 0.1% of the formula units in 10 Pa are single BH3 at 100 °C, and 12.3% at 400 °C. The total lacks their reactions with each other, and the oligomers' own channels."], "log10 of the calculated channels' forward rate per second at 200, 300 and 400 °C": {"ωB97M-V": [-31.9, -23.5, -17.6], "PBE0-D3(BJ)": [-34.6, -25.7, -19.4], "r²SCAN-D4": [-33.9, -25.1, -19.0], "ωB97M(2)": [-32.9, -24.3, -18.2], "CCSD(T)": [-30.6, -22.4, -16.6]}}}}, "simulated_growth": {"about": "Simulated every 25 °C. Growth is the metal's atoms a nm² in the last cycle, and counts from 0.15. It's unlimited, as in chemical vapour deposition, if it's over 30 or if a dose of the precursor by itself still deposits over a quarter as much after 200 to 1,900 s of it, on the shared steps, which lack any traps or routes that this cycle's add. That deposit may then still be changing, by tenfold or more. What one reactant deposits otherwise is named at about that share, and etching is a net loss of the metal. Such rates assume an endless supply of gas. Self-limited growth needn't be saturated, since the cycle may clear the residues that stop a reactant by itself. A window is where growth is self-limited, the metal's share of the deposit is within 9 at.% of the film's, the precursor doesn't go on depositing with its residues, and no foreign solid is named. One is named only if it's favoured at the end of every dose (in unlimited growth, of the precursor's), among the elements and the incomplete set of compounds, nearly all binary, that were calculated. The face also has to hold over one atom a nm² of each of its foreign elements, even if only in whole ligands, so a solid may be favoured within a window too. Of several, the one that gains most for each of its atoms is named, though another may be more stable. Where the cycles swing, and no solid passes that test in all of them, one that passes it in over half of them is named. All four functionals put every checked deposition from a halide, a carbonyl or RuO4 too far uphill, by about half of its enthalpy's mean size, so a lack of growth, or etching, may be false even where they agree.", "doubt": "MoOCl3 leaves as fast as its vapour pressure in the model allows at 50 °C in optB88-vdW. That rate is an upper bound, and the pressure can be several powers of ten off, so any etching, onset or end of growth there is unsure. Near or below the simulated amounts of O*, DFT's layers rebuild the face or react, so their saturation is unsure, and a real face may go on reacting.", "rev-vdW-DF2": {"outcomes": {"50 to 125 °C": "no growth of Mo, with solid B2O3 favoured", "150 to 250 °C": "no growth of Mo, with solid B6O favoured", "275 to 650 °C": "no growth of Mo, with solid B favoured"}, "°C": [100, 150, 200, 250, 300, 350, 400], "Mo in a cycle": [0, 0, 0, 0, 0, 0, 0], "Mo from the precursor alone": [0, 0, 0, 0, 0, 0, 0], "at_400_°C_where_the_cycles_give_no_growth": {"left_on_each_nm2": {"B*": 25, "O*": 14}}}, "r²SCAN+rVV10": {"outcomes": {"50 to 150 °C": "no growth of Mo, with solid B2O3 favoured", "175 to 350 °C": "no growth of Mo, with solid B6O favoured", "375 to 650 °C": "no growth of Mo, with solid B favoured"}, "°C": [100, 150, 200, 250, 300, 350, 400], "Mo in a cycle": [0, 0, 0, 0, 0, 0, 0], "Mo from the precursor alone": [0, 0, 0, 0, 0, 0, 0], "at_400_°C_where_the_cycles_give_no_growth": {"left_on_each_nm2": {"B*": 25, "O*": 14}}}, "optB88-vdW": {"outcomes": {"75 to 125 °C": "no growth of Mo, with solid B2O3 favoured", "150 to 200 °C": "no growth of Mo, with solid B6O favoured", "225 °C": "no growth of Mo, with solid B2O3 favoured", "250 to 300 °C": "no growth of Mo, with solid B6O favoured", "325 to 650 °C": "no growth of Mo, with solid B favoured"}, "°C": [100, 150, 200, 250, 300, 350, 400], "Mo in a cycle": [0, 0, 0, 0, 0, 0, 0], "Mo from the precursor alone": [0, 0, 0, 0, 0, 0, 0], "where_the_layer_swings_from_cycle_to_cycle_so_that_the_last_ones'_mean_is_given": "50 °C", "at_400_°C_where_the_cycles_give_no_growth": {"left_on_each_nm2": {"B*": 24, "O*": 14}}}, "RPBE": {"outcomes": {"50 to 200 °C": "no growth of Mo, with solid B2O3 favoured", "225 to 275 °C": "no growth of Mo, with solid B6O favoured", "300 to 650 °C": "no growth of Mo, with solid B favoured"}, "°C": [100, 150, 200, 250, 300, 350, 400], "Mo in a cycle": [0, 0, 0, 0, 0, 0, 0], "Mo from the precursor alone": [0, 0, 0, 0, 0, 0, 0], "at_400_°C_where_the_cycles_give_no_growth": {"left_on_each_nm2": {"B*": 24, "O*": 14}}}, "rev-vdW-DF2, if every adsorbate crowds every other": {"50 °C": "no growth of Mo, with solid MoCl2 favoured", "75 °C": "no growth of Mo, with solid MoO2 favoured", "100 to 450 °C": "no growth of Mo, with solid B2O3 favoured", "475 to 650 °C": "no growth of Mo, with solid MoB2 favoured"}, "rev-vdW-DF2, if a metal atom can join or leave the film with one halogen, as at a kink": {"50 to 125 °C": "no growth of Mo, with solid B2O3 favoured", "150 to 250 °C": "no growth of Mo, with solid B6O favoured", "275 to 650 °C": "no growth of Mo, with solid B favoured"}}, "one_simulated_cycle": {"about": "Cycle 100 of rev-vdW-DF2's simulation at 400 °C, on each nm². Only the largest amounts are given.", "doses": [{"dose": "MoOCl4", "gases_given_off_less_taken_up": {}, "left_after_its_purge": {"B*": 25, "O*": 14}}, {"dose": "B2H6", "gases_given_off_less_taken_up": {}, "left_after_its_purge": {"B*": 25, "O*": 14}}]}, "simulated_window_up_to_400_°C": {"rev-vdW-DF2": "none", "r²SCAN+rVV10": "none", "optB88-vdW": "none", "RPBE": "none", "agreement": "No functional has one.", "rev-vdW-DF2, if every adsorbate crowds every other": "none", "rev-vdW-DF2, if the steps whose tops weren't found have no barrier": "none", "rev-vdW-DF2, if a metal atom can join or leave the film with one halogen, as at a kink": "none"}}